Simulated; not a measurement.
{"formula": "Pd6Sn2As", "space_group": "P-62m", "property": "optical response and colour of a metal", "method": {"name": "r²SCAN", "program": "dft", "known_error": "In our tests on 21 metals, its reflectance near 633 nm missed the measured one by 4 percentage points in the median, but by 19 to 28 in copper, TiN and AuAl₂, and in an earlier test by 38 in VN."}, "notes": ["The spectrum is that of independent particles, without local fields or spin–orbit coupling. The free electrons' damping isn't calculated, but taken as 0.1 eV. The transitions between bands are smeared by 0.1 eV, and their lifetimes, which would smooth peaks and dips, are left out.", "A reflectance is a flat surface's at normal incidence, and the colour is that of its mirror reflection in daylight. They and ε are means over polarisations. The film is free-standing and has that mean ε, and the sunlight is AM1.5G. The sphere is far smaller than the wavelength, and a value for a range is a mean over photon energy.", "The lowest plasmon is taken as the first energy at which ε₁ rises through zero with an ε₂ under 2, or under 5 if that zero is sharp. The strongest peak of energy loss can lie far higher. Over 8 eV ε₁ often grazes zero, so the plasmon can be many eV wide, and another zero could have counted. Its energy hasn't been tested against measurement."], "values": {"unscreened_plasma_energy_of_free_electrons_eV": 4.26, "polarisation_of_plasmon_and_onset": "none, as they are those of the mean ε", "lowest_plasmon_eV": 14.27, "interband_onset_eV": null, "reflectance_percent": {"450 nm": 52, "550 nm": 60, "633 nm": 62, "650 nm": 62}, "permittivity_at_633_nm": {"ε1": -6.4, "ε2": 24}, "interband_ε2": {"0.5 eV": 37, "0.75 eV": 30, "1 eV": 27, "1.25 eV": 34, "1.5 eV": 33, "2 eV": 23, "3 eV": 10, "5 eV": 7.1}, "plasmonic_quality_−ε1/ε2_at_633_nm": 0.26, "colour_CIELAB": {"L*": 82, "a*": -2, "b*": 7, "C*": 8}, "sunlight_absorbed_by_an_opaque_piece_percent": 40, "daylight_through_a_10_nm_film_percent": 22, "width_of_hyperbolic_range_eV": 0.0, "absorption_of_a_small_sphere_in_water_um2_per_um3": {"400 to 700 nm": 18, "700 to 1350 nm": 4.3}, "mean_interband_ε2_from_800_to_2500_nm": 31}, "structure": {"cell": {"a": 7.058, "c": 3.45}, "sites": [["Pd", "3f", 0.2602, 0, 0], ["Pd", "3g", 0.6155, 0, 0.5], ["Sn", "2c", "1/3", "2/3", 0], ["As", "1b", 0, 0, 0.5]], "relaxed_in": "r²SCAN", "starting_structure": "a calculated one from the Alexandria database"}, "ground_state": {"method": "r²SCAN", "program": "dft", "energy_above_hull_meV_per_atom": 0, "magnetic_order": "none"}, "notes_on_the_results": {"notes": ["The mean ε₁ first rises through zero at 0.87 eV, but with an ε₂ of 30 that is too damped to count as a plasmon. The lowest zero that is sharp, or has little loss, is the plasmon at 14.27 eV.", "Up to 8 eV, the mean ε₂ of the transitions between bands has a local peak of 34 at 1.4 eV. It is already over 1 at 0.3 eV, the lowest energy that is looked at, so no onset is given. A clear window, in which it stays under 1 just above the plasmon, is looked for only where the plasmon lies under 5 eV.", "At 633 nm, depending on the polarisation, it reflects 64% across c and 59% along c, a contrast of 5 points.", "The absorption of a small sphere of it in water has no strong, clear peak between 0.5 and 5 eV, but rises to 63 μm² per μm³ by 5 eV. The sphere's plasmon needs ε₁ near −3.5 and a small ε₂.", "From 5.03 eV to 6.16 eV, ε₁ is negative for one polarisation and positive for another, and that is the widest of several such stretches. But to count as hyperbolic it has to be larger in size than ε₂ in both, and no such range is 0.05 eV wide. Within that stretch it comes nearest at 5.35 eV, where ε is −0.76 + 6.3i across c and 0.71 + 6.0i along c."]}, "run_times": {"this_property": ["r²SCAN single point with independent-particle optics (9 atoms, 468 k-points, 153 bands, k·p interpolation between the k-points): 2.4 min on 4 vCPUs (AMD EPYC)."]}}